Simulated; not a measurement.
{"formula": "Sr2CdBiAs", "space_group": "Cmc2_1", "property": "electric field gradients and quadrupole couplings", "method": {"name": "r²SCAN+rVV10", "program": "dft", "known_error": "In our tests on 74 crystals, 83 quadrupole couplings of various elements lay typically 10% from the measured ones, and within 25% four times in five, though small ones can be far off."}, "notes": ["The gradients are for atoms at rest. Vzz is the tensor's principal value of largest size. A coupling is the size of eQVzz/h, for the isotope's tabulated quadrupole moment Q (Stone, IAEA, INDC(NDS)-0833, 2021, and for Bi arXiv:2503.19488). A site's number counts its element's sites in the structure's order. The gradients are calculated with harder PAW data than usual, which can change the gradients at elements other than Bi by about a tenth.", "Spin–orbit coupling is left out, which can move the gradients at and beside Bi. In our tests it moved some heavy elements' by next to nothing, and Bi's in Bi₂Se₃ by over half.", "The remaining notes are on the crystal's structure and ground state.", "The ground state's two gaps alone don't show whether spin–orbit coupling has inverted the bands.", "Without spin–orbit coupling, the gap in r²SCAN+rVV10 of a compound of Pb, Bi or Po can be far wider than the real one, as it is in PbTe and Bi₂Te₃.", "With spin–orbit coupling a gap in r²SCAN+rVV10 is usually too narrow, unless the bands are inverted, so it needn't be nearer the real one than the gap without."], "values": {"sites": {"Sr1": {"Vzz_1e21_V_per_m2": 3.44, "asymmetry": 0.78, "isotope": "87Sr", "quadrupole_coupling_size_MHz": 25.3, "highest_NQR_line_MHz": 4.01}, "Sr2": {"Vzz_1e21_V_per_m2": 2.39, "asymmetry": 0.07, "isotope": "87Sr", "quadrupole_coupling_size_MHz": 17.6, "highest_NQR_line_MHz": 2.94}, "Cd": {"Vzz_1e21_V_per_m2": 7.13, "asymmetry": 0.2}, "Bi": {"Vzz_1e21_V_per_m2": -39.5, "asymmetry": 0.05, "Vzz_axis": "at 84° to its shortest bond (to Cd)", "isotope": "209Bi", "quadrupole_coupling_size_MHz": 404, "highest_NQR_line_MHz": 67.2}, "As": {"Vzz_1e21_V_per_m2": 12.2, "asymmetry": 0.55, "isotope": "75As", "quadrupole_coupling_size_MHz": 91.6, "highest_NQR_line_MHz": 48.1}}}, "structure": {"cell": {"a": 4.638, "b": 18.202, "c": 7.381}, "sites": [["Sr", "4a", 0, 0.0215, 0], ["Sr", "4a", 0, 0.1891, 0.2953], ["Cd", "4a", 0, 0.4051, 0.1536], ["Bi", "4a", 0, 0.1769, 0.7741], ["As", "4a", 0, 0.4404, 0.7856]], "relaxed_in": "r²SCAN+rVV10", "starting_structure": "a calculated one, made by putting other elements into a structure from the Materials Project or the Crystallography Open Database and relaxing it with the learned potential PET-OMat"}, "ground_state": {"method": "r²SCAN+rVV10", "program": "dft", "energy_above_hull_meV_per_atom": 12, "magnetic_order": "none"}, "notes_on_the_results": {"notes": ["Among the atoms of Bi, Vzz lies along 2 different directions.", "By Löwdin's projections, Bi's p orbital along the axis of Vzz holds 1.45 electrons, and the two across it 1.34 each on average. These counts move charge from anions to cations, so they compare only between sites with like neighbours, and to about 0.03 electron. In our tests an imbalance of under 0.2 electron followed the gradient poorly."]}, "run_times": {"this_property": ["r²SCAN+rVV10 single point with electric field gradients (10 atoms, 120 k-points, 800 eV cutoff): 89 s on 4 vCPUs (Intel Xeon).", "r²SCAN+rVV10 single point (10 atoms, 120 k-points): 82 s on 4 vCPUs (Intel Xeon).", "Together these used 11 vCPU-minutes."]}}